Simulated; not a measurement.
{"material": "P4/nmm HfSiS(001) on P6₃/mmc TaS₂(0001)", "family": "joints between two conductors", "design": {"substrate": "TaS2", "film": "HfSiS", "fit": 1}, "method": "One abrupt interface between two stoichiometric slabs in vacuum, at 0 K, with the film strained to the substrate. Indices are on the axes of each space group's standard setting. Each crystal was relaxed beforehand in r²SCAN+rVV10 in VASP. The learned potential PET-MAD ranked its faces and endings, and with D3 chose the arrangement, and but for magnetic metals and some other magnets set the film's thinning and inner displacements and each slab's far face, which DFT holds as they are. r²SCAN+rVV10 in our DFT code (PAW, 480 eV, dipole correction) relaxed up to 6 Å on each side of the interface, and the same atoms of each slab alone, for up to three pairs of endings. The values are those of the pair with the highest work of separation less the cost of its two cuts, which is the potential's less what the bare slabs gain in DFT.", "check_against_measurements": {"summary": "The works were compared with published values for 30 pairs. The 6 pairs of solid elements, whose values rest on estimated surface energies, were 0.27 J/m² off (root mean square), but the 24 of a metal on a carbide, nitride or boride, mostly measured as liquid drops and then raised by 28% (the median by which the solid metals' calculated surface energies exceed their liquids' measured surface tensions), were 1.3 J/m² too high on average, and their differences hardly beat predicting none (1.15 against 1.26 J/m²). The work functions of 41 faces, nearly all of elements, were 0.31 eV off, and 0.11 eV too low on average. Works between other compounds, and the distance, are unchecked. About a fifth of the library was added after this comparison: most of its magnets, ordered alloys and semimetals, every crystal of over 24 atoms, and those with Pr, Nd or a noble gas.", "properties": {"work of separation": {"bar": "missed, with an error in a change of 1.18 J/m², against a bar of 0.45 and 1.44 for predicting no change", "least_change_taken_as_resolved": "1.45 J/m²"}, "contact potential": {"bar": "missed, with an error in a change of 0.41 eV, against a bar of 0.30 and 0.82 for predicting no change", "least_change_taken_as_resolved": "0.45 eV"}}}, "warnings": ["Nothing tests how far the two crystals would react in time, or whether this interface could be grown. Other faces, endings or oxygen contents can give very different values."], "caution": "Some of these results are doubtful; see the notes after them.", "substrate": {"formula": "TaS2", "space_group": "P6_3/mmc", "lattice_lengths_A": [3.322, 3.322, 12.152], "face": "(0001)", "cells_in_the_ending": 1, "outer_planes_before_relaxing": "S, Ta at 1.6 Å", "on_the_relaxed_bare_face": "each element's outermost atom lies at a depth of 0.0 Å for S and 1.6 Å for Ta", "bare_work_function_eV": 6.13}, "film": {"formula": "HfSiS", "space_group": "P4/nmm", "lattice_lengths_A": [3.515, 3.515, 7.999], "face": "(001)", "cells_in_the_ending": 1, "outer_planes_before_relaxing": "S, Hf at 0.9 Å", "on_the_relaxed_bare_face": "each element's outermost atom lies at a depth of 0.0 Å for S, 1.0 Å for Hf and 3.2 Å for Si", "note": "The lattice lengths are the unstrained crystal's, and the bare levels the strained film's.", "bare_work_function_eV": 4.74}, "fit": "12 cells of HfSiS(001) on 15 of TaS₂(0001), with [110] along [11-20], in 143.4 Å² and 234 atoms; the film is strained by +0.2% and −3.5% in the plane and +1.8% along its normal", "values": {"work_of_separation_J_per_m2": 0.38, "shortest_distance_across_A": 3.24, "contact_potential_eV": -1.38}, "standard_errors": {}, "definitions": {"work_of_separation_J_per_m2": "The energy to part the interface into two relaxed slabs, with the film still strained.", "shortest_distance_across_A": "The shortest distance between an atom of the substrate and one of the film.", "contact_potential_eV": "The film's work function less the substrate's, on the bare faces that join."}, "search": ["the learned potential PET-MAD, with D3's dispersion, relaxed 32 placings, and has a work of separation of 0.43 J/m² for this one", "TaS₂ ends, before relaxing and in one cell of its face, in S, Ta at 1.6 Å", "HfSiS ends, before relaxing and in one cell of its face, in S, Hf at 0.9 Å"], "other_endings": [], "bonding": "shortest distance across 3.24 Å (S–S, the film's atom first); contacts within 1.17 times their covalent radii and 0.7 Å of both atoms' shortest: none", "structure": {"cell_A": [[-9.966, 0.0, 0.0], [4.983, -14.384, 0.0], [0.0, 0.0, 40.32]], "symbols": "S Ta S S Ta S S Ta S S Ta S S Ta S S Ta S S Ta S S Ta S S Ta S S Ta S S Ta S S Ta S S Ta S S Ta S S Ta S S Ta S S Ta S S Ta S S Ta S S Ta S S Ta S S Ta S S Ta S S Ta S S Ta S S Ta S S Ta S S Ta S S Ta S S Ta S S Hf Si Si Hf S S Hf Si Si Hf S S Hf Si Si Hf S S Hf Si Si Hf S S Hf Si Si Hf S S Hf Si Si Hf S S Hf Si Si Hf S S Hf Si Si Hf S S Hf Si Si Hf S S Hf Si Si Hf S S Hf Si Si Hf S S Hf Si Si Hf S S Hf Si Si Hf S S Hf Si Si Hf S S Hf Si Si Hf S S Hf Si Si Hf S S Hf Si Si Hf S S Hf Si Si Hf S S Hf Si Si Hf S S Hf Si Si Hf S S Hf Si Si Hf S S Hf Si Si Hf S S Hf Si Si Hf S S Hf Si Si Hf S", "substrate_atoms": 90, "positions_from_the_learned_potential_A": [[-3.33, -9.58, 6.89], [-3.32, -11.5, 8.45], [-3.32, -9.58, 9.99], [-1.67, -10.52, 12.99], [-3.32, -11.48, 14.54], [-1.65, -10.54, 16.11], [-4.99, -6.71, 6.89], [-4.99, -8.62, 8.45], [-4.98, -6.7, 9.99], [-3.31, -7.66, 12.98], [-4.98, -8.62, 14.5], [-3.35, -7.67, 16.09], [-6.65, -3.83, 6.89], [-6.65, -5.75, 8.45], [-6.65, -3.82, 9.99], [-4.97, -4.78, 12.95], [-6.65, -5.73, 14.47], [-5.0, -4.78, 16.05], [-8.31, -0.95, 6.89], [-8.31, -2.87, 8.45], [-8.31, -0.95, 9.99], [-6.64, -1.88, 12.96], [-8.31, -2.85, 14.5], [-6.64, -1.88, 16.07], [-0.01, -9.58, 6.89], [-0.0, -11.5, 8.45], [-0.0, -9.58, 9.99], [1.65, -10.55, 12.92], [-0.01, -11.5, 14.51], [1.69, -10.53, 16.0], [-1.67, -6.71, 6.89], [-1.66, -8.62, 8.45], [-1.66, -6.7, 9.99], [-0.03, -7.66, 12.95], [-1.67, -8.62, 14.54], [0.04, -7.66, 16.06], [-3.33, -3.83, 6.89], [-3.32, -5.75, 8.45], [-3.32, -3.82, 9.99], [-1.67, -4.79, 12.96], [-3.33, -5.75, 14.52], [-1.66, -4.81, 16.07], [-4.99, -0.95, 6.89], [-4.99, -2.87, 8.45], [-4.98, -0.95, 9.99], [-3.32, -1.92, 12.94], [-4.99, -2.86, 14.5], [-3.32, -1.93, 16.04], [-1.67, -12.46, 6.89], [-1.66, -14.38, 8.45], [-1.66, -12.46, 9.99], [-0.01, -13.41, 12.95], [-1.67, -14.35, 14.53], [0.03, -13.41, 16.06], [3.32, -9.58, 6.89], [3.32, -11.5, 8.45], [-6.65, -9.58, 9.99], [-4.96, -10.54, 12.95], [3.32, -11.51, 14.45], [-5.03, -10.54, 16.05], [1.66, -6.71, 6.89], [1.66, -8.62, 8.45], [1.66, -6.7, 9.99], [-6.64, -7.66, 12.92], [1.66, -8.62, 14.46], [-6.66, -7.64, 16.0], [-0.01, -3.83, 6.89], [-0.0, -5.75, 8.45], [-0.0, -3.82, 9.99], [1.65, -4.77, 12.94], [0.0, -5.74, 14.5], [-8.3, -4.76, 16.03], [-1.67, -0.95, 6.89], [-1.66, -2.87, 8.45], [-1.66, -0.95, 9.99], [-0.0, -1.91, 12.95], [-1.66, -2.88, 14.5], [-0.01, -1.91, 16.05], [1.66, -12.46, 6.89], [1.66, -14.38, 8.45], [1.66, -12.46, 9.99], [3.32, -13.43, 12.92], [-3.33, -0.0, 14.48], [3.31, -13.43, 16.0], [-4.99, -12.46, 6.89], [4.98, -14.38, 8.45], [-4.98, -12.46, 9.99], [-3.32, -13.39, 12.98], [-4.98, -14.38, 14.5], [-3.34, -13.4, 16.09], [-3.82, -3.32, 33.43], [-3.82, -0.93, 32.42], [-2.58, -2.12, 30.3], [-5.07, -2.12, 30.3], [-3.82, -3.32, 28.16], [-3.82, -0.92, 27.23], [-3.82, -3.32, 25.26], [-3.82, -0.93, 24.33], [-2.58, -2.12, 22.19], [-5.07, -2.12, 22.19], [-3.82, -3.32, 20.06], [-3.83, -0.91, 19.09], [-1.33, -10.52, 33.43], [-1.33, -8.12, 32.42], [-0.08, -9.32, 30.3], [-2.58, -9.31, 30.3], [-1.33, -10.52, 28.16], [-1.33, -8.12, 27.23], [-1.33, -10.51, 25.26], [-1.33, -8.12, 24.33], [-0.09, -9.32, 22.2], [-2.58, -9.31, 22.19], [-1.34, -10.51, 20.05], [-1.34, -8.11, 19.08], [-3.82, -8.12, 33.43], [-3.82, -5.72, 32.42], [-2.58, -6.92, 30.3], [-5.07, -6.92, 30.3], [-3.82, -8.12, 28.16], [-3.82, -5.72, 27.23], [-3.82, -8.12, 25.26], [-3.82, -5.72, 24.33], [-2.58, -6.92, 22.19], [-5.07, -6.92, 22.2], [-3.82, -8.11, 20.05], [-3.82, -5.71, 19.08], [-6.31, -5.72, 33.43], [-6.31, -3.32, 32.42], [-5.07, -4.52, 30.3], [-7.56, -4.52, 30.3], [-6.31, -5.72, 28.16], [-6.31, -3.32, 27.23], [-6.31, -5.72, 25.26], [-6.31, -3.32, 24.33], [-5.07, -4.52, 22.19], [-7.56, -4.52, 22.2], [-6.31, -5.72, 20.06], [-6.31, -3.34, 19.08], [-8.8, -3.32, 33.43], [-8.8, -0.93, 32.42], [-7.56, -2.12, 30.3], [-0.08, -2.12, 30.3], [-8.8, -3.32, 28.16], [-8.8, -0.92, 27.23], [-8.81, -3.32, 25.26], [-8.81, -0.93, 24.33], [-7.56, -2.12, 22.19], [-0.09, -2.12, 22.2], [-8.81, -3.33, 20.06], [-8.8, -0.93, 19.08], [-6.31, -0.93, 33.43], [-1.33, -12.91, 32.42], [-0.08, -14.11, 30.3], [-2.58, -14.11, 30.3], [-6.31, -0.93, 28.16], [-1.33, -12.91, 27.23], [-6.31, -0.93, 25.26], [-1.33, -12.91, 24.33], [-0.09, -14.11, 22.19], [-2.58, -14.11, 22.19], [-6.32, -0.93, 20.05], [-1.34, -12.92, 19.08], [-3.82, -12.91, 33.43], [-3.82, -10.51, 32.42], [-2.58, -11.71, 30.3], [-5.07, -11.71, 30.3], [-3.82, -12.91, 28.16], [-3.82, -10.51, 27.23], [-3.82, -12.91, 25.26], [-3.82, -10.51, 24.33], [-2.58, -11.71, 22.19], [-5.07, -11.71, 22.2], [-3.82, -12.91, 20.05], [-3.81, -10.51, 19.09], [-6.31, -10.52, 33.43], [-6.31, -8.12, 32.42], [-5.07, -9.32, 30.3], [2.41, -9.31, 30.3], [-6.31, -10.52, 28.16], [-6.31, -8.12, 27.23], [-6.31, -10.51, 25.26], [-6.31, -8.12, 24.33], [-5.07, -9.31, 22.2], [2.4, -9.31, 22.2], [-6.31, -10.51, 20.07], [-6.31, -8.13, 19.1], [1.16, -8.12, 33.43], [1.16, -5.72, 32.42], [-7.56, -6.92, 30.3], [-0.08, -6.92, 30.3], [1.16, -8.12, 28.16], [1.16, -5.72, 27.23], [1.16, -8.12, 25.26], [1.16, -5.72, 24.33], [-7.56, -6.92, 22.2], [-0.09, -6.92, 22.2], [1.16, -8.12, 20.06], [1.15, -5.73, 19.09], [-1.33, -5.72, 33.43], [-1.33, -3.32, 32.42], [-0.08, -4.52, 30.3], [-2.58, -4.52, 30.3], [-1.33, -5.72, 28.16], [-1.33, -3.32, 27.23], [-1.33, -5.72, 25.26], [-1.33, -3.32, 24.33], [-0.09, -4.52, 22.19], [-2.58, -4.52, 22.19], [-1.33, -5.71, 20.05], [-1.33, -3.31, 19.08], [-1.33, -0.93, 33.43], [3.66, -12.91, 32.42], [-5.07, -14.11, 30.3], [2.41, -14.11, 30.3], [-1.33, -0.93, 28.16], [3.65, -12.91, 27.23], [-1.33, -0.93, 25.26], [3.65, -12.91, 24.33], [-5.07, -14.11, 22.19], [2.4, -14.11, 22.2], [-1.33, -0.92, 20.06], [3.66, -12.9, 19.1], [1.16, -12.91, 33.43], [1.16, -10.51, 32.42], [2.41, -11.71, 30.3], [-0.08, -11.71, 30.3], [1.16, -12.91, 28.16], [1.16, -10.51, 27.23], [1.16, -12.91, 25.26], [1.16, -10.51, 24.33], [2.4, -11.71, 22.2], [-0.09, -11.71, 22.2], [1.16, -12.91, 20.06], [1.15, -10.51, 19.11]], "relaxed_positions_A": [[-3.33, -9.58, 6.89], [-3.32, -11.5, 8.45], [-3.32, -9.58, 9.99], [-1.67, -10.52, 12.95], [-3.31, -11.49, 14.51], [-1.65, -10.54, 16.09], [-4.99, -6.71, 6.89], [-4.99, -8.62, 8.45], [-4.98, -6.7, 9.99], [-3.31, -7.66, 12.94], [-4.97, -8.63, 14.47], [-3.34, -7.67, 16.07], [-6.65, -3.83, 6.89], [-6.65, -5.75, 8.45], [-6.65, -3.82, 9.99], [-4.97, -4.78, 12.92], [-6.64, -5.73, 14.44], [-5.0, -4.78, 16.02], [-8.31, -0.95, 6.89], [-8.31, -2.87, 8.45], [-8.31, -0.95, 9.99], [-6.65, -1.88, 12.93], [-8.29, -2.85, 14.47], [-6.64, -1.89, 16.04], [-0.01, -9.58, 6.89], [-0.0, -11.5, 8.45], [-0.0, -9.58, 9.99], [1.64, -10.55, 12.9], [-0.02, -11.5, 14.47], [1.68, -10.54, 15.97], [-1.67, -6.71, 6.89], [-1.66, -8.62, 8.45], [-1.66, -6.7, 9.99], [-0.03, -7.66, 12.93], [-1.67, -8.63, 14.51], [0.03, -7.66, 16.03], [-3.33, -3.83, 6.89], [-3.32, -5.75, 8.45], [-3.32, -3.82, 9.99], [-1.67, -4.81, 12.93], [-3.33, -5.76, 14.49], [-1.66, -4.8, 16.04], [-4.99, -0.95, 6.89], [-4.99, -2.87, 8.45], [-4.98, -0.95, 9.99], [-3.33, -1.93, 12.91], [-5.0, -2.87, 14.47], [-3.32, -1.93, 16.0], [-1.67, -12.46, 6.89], [-1.66, -14.38, 8.45], [-1.66, -12.46, 9.99], [-0.02, -13.41, 12.92], [-1.67, -14.36, 14.5], [0.03, -13.42, 16.03], [3.32, -9.58, 6.89], [3.32, -11.5, 8.45], [-6.65, -9.58, 9.99], [-4.97, -10.54, 12.92], [3.33, -11.51, 14.42], [-5.03, -10.54, 16.02], [1.66, -6.71, 6.89], [1.66, -8.62, 8.45], [1.66, -6.7, 9.99], [-6.64, -7.66, 12.9], [1.66, -8.62, 14.43], [-6.66, -7.65, 15.97], [-0.01, -3.83, 6.89], [-0.0, -5.75, 8.45], [-0.0, -3.82, 9.99], [1.65, -4.77, 12.92], [0.0, -5.75, 14.47], [-8.3, -4.77, 16.01], [-1.67, -0.95, 6.89], [-1.66, -2.87, 8.45], [-1.66, -0.95, 9.99], [-0.01, -1.91, 12.92], [-1.66, -2.89, 14.46], [-0.02, -1.91, 16.02], [1.66, -12.46, 6.89], [1.66, -14.38, 8.45], [1.66, -12.46, 9.99], [3.32, -13.44, 12.9], [-3.34, -0.01, 14.43], [3.3, -13.43, 15.97], [-4.99, -12.46, 6.89], [4.98, -14.38, 8.45], [-4.98, -12.46, 9.99], [-3.32, -13.39, 12.94], [-4.96, -14.38, 14.46], [-3.35, -13.4, 16.07], [-3.82, -3.32, 33.55], [-3.82, -0.92, 32.55], [-2.58, -2.12, 30.42], [-5.07, -2.12, 30.42], [-3.82, -3.32, 28.28], [-3.82, -0.92, 27.36], [-3.82, -3.32, 25.38], [-3.82, -0.92, 24.45], [-2.58, -2.12, 22.29], [-5.07, -2.12, 22.29], [-3.82, -3.32, 20.14], [-3.83, -0.91, 19.14], [-1.33, -10.51, 33.55], [-1.33, -8.12, 32.55], [-0.08, -9.32, 30.42], [-2.58, -9.31, 30.42], [-1.33, -10.51, 28.28], [-1.33, -8.12, 27.36], [-1.33, -10.51, 25.38], [-1.33, -8.12, 24.45], [-0.09, -9.32, 22.29], [-2.58, -9.31, 22.29], [-1.34, -10.51, 20.13], [-1.34, -8.11, 19.14], [-3.82, -8.12, 33.55], [-3.82, -5.72, 32.55], [-2.58, -6.92, 30.42], [-5.07, -6.92, 30.42], [-3.82, -8.12, 28.28], [-3.82, -5.72, 27.36], [-3.82, -8.12, 25.38], [-3.82, -5.72, 24.45], [-2.58, -6.92, 22.29], [-5.07, -6.92, 22.29], [-3.82, -8.12, 20.13], [-3.82, -5.71, 19.14], [-6.31, -5.72, 33.55], [-6.31, -3.32, 32.55], [-5.07, -4.52, 30.42], [-7.56, -4.52, 30.42], [-6.31, -5.72, 28.28], [-6.31, -3.32, 27.36], [-6.31, -5.72, 25.38], [-6.31, -3.32, 24.45], [-5.07, -4.52, 22.29], [-7.56, -4.52, 22.29], [-6.31, -5.72, 20.14], [-6.31, -3.34, 19.14], [-8.8, -3.32, 33.55], [-8.8, -0.92, 32.55], [-7.56, -2.12, 30.42], [-0.08, -2.12, 30.42], [-8.8, -3.32, 28.28], [-8.8, -0.92, 27.36], [-8.81, -3.32, 25.38], [-8.81, -0.92, 24.45], [-7.56, -2.12, 22.29], [-0.09, -2.12, 22.29], [-8.81, -3.32, 20.14], [-8.8, -0.93, 19.13], [-6.31, -0.92, 33.55], [-1.33, -12.91, 32.55], [-0.08, -14.11, 30.42], [-2.58, -14.11, 30.42], [-6.31, -0.92, 28.28], [-1.33, -12.91, 27.36], [-6.31, -0.92, 25.38], [-1.33, -12.91, 24.45], [-0.09, -14.11, 22.29], [-2.58, -14.11, 22.29], [-6.32, -0.92, 20.13], [-1.34, -12.92, 19.14], [-3.82, -12.91, 33.55], [-3.82, -10.51, 32.55], [-2.58, -11.71, 30.42], [-5.07, -11.71, 30.42], [-3.82, -12.91, 28.28], [-3.82, -10.51, 27.36], [-3.82, -12.91, 25.38], [-3.82, -10.51, 24.45], [-2.58, -11.71, 22.29], [-5.07, -11.71, 22.29], [-3.82, -12.91, 20.13], [-3.81, -10.52, 19.15], [-6.31, -10.51, 33.55], [-6.31, -8.12, 32.55], [-5.07, -9.32, 30.42], [2.41, -9.31, 30.42], [-6.31, -10.51, 28.28], [-6.31, -8.12, 27.36], [-6.31, -10.51, 25.38], [-6.31, -8.12, 24.45], [-5.07, -9.31, 22.29], [2.4, -9.32, 22.29], [-6.31, -10.51, 20.15], [-6.31, -8.13, 19.17], [1.16, -8.12, 33.55], [1.16, -5.72, 32.55], [-7.56, -6.92, 30.42], [-0.08, -6.92, 30.42], [1.16, -8.12, 28.28], [1.16, -5.72, 27.36], [1.16, -8.12, 25.38], [1.16, -5.72, 24.45], [-7.56, -6.92, 22.29], [-0.09, -6.92, 22.29], [1.16, -8.12, 20.15], [1.15, -5.73, 19.15], [-1.33, -5.72, 33.55], [-1.33, -3.32, 32.55], [-0.08, -4.52, 30.42], [-2.58, -4.52, 30.42], [-1.33, -5.72, 28.28], [-1.33, -3.32, 27.36], [-1.33, -5.72, 25.38], [-1.33, -3.32, 24.45], [-0.09, -4.52, 22.29], [-2.58, -4.52, 22.29], [-1.33, -5.72, 20.13], [-1.33, -3.31, 19.14], [-1.33, -0.92, 33.55], [3.65, -12.91, 32.55], [-5.07, -14.11, 30.42], [2.41, -14.11, 30.42], [-1.33, -0.92, 28.28], [3.65, -12.91, 27.36], [-1.33, -0.92, 25.38], [3.65, -12.91, 24.45], [-5.07, -14.11, 22.29], [2.41, -14.11, 22.29], [-1.33, -0.92, 20.14], [3.66, -12.9, 19.16], [1.16, -12.91, 33.55], [1.16, -10.51, 32.55], [2.41, -11.71, 30.42], [-0.08, -11.71, 30.42], [1.16, -12.91, 28.28], [1.16, -10.51, 27.36], [1.16, -12.91, 25.38], [1.16, -10.51, 24.45], [2.4, -11.71, 22.3], [-0.09, -11.71, 22.29], [1.15, -12.91, 20.14], [1.15, -10.51, 19.17]], "largest_force_eV_per_A": 0.053}, "notes_on_the_results": {"warnings": ["HfSiS has few states at its Fermi level, which its faces, strain or doping can therefore move, and it's calculated without spin–orbit coupling."]}, "run_times": ["structure search with the learned potential PET-MAD and D3 (234 atoms): 372 s on 16 vCPUs (AMD EPYC).", "r²SCAN+rVV10 relaxation of a slab in our DFT code, 3 runs (90 to 234 atoms): 98 to 844 s each on 16 vCPUs (AMD EPYC).", "r²SCAN+rVV10 single point of a slab in our DFT code (234 atoms): 496 s on 60 vCPUs (Intel Xeon).", "r²SCAN+rVV10 single point of a slab in our DFT code, 2 runs (90 to 144 atoms): 117 to 122 s each on 16 vCPUs (AMD EPYC)."]}